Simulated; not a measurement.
{"material": "amorphous SiO₂/largely crystalline HfO₂ with an oxide layer of 75% Pb and 25% Ce", "family": "dipole layers between amorphous silica and largely crystalline hafnia", "design": {"dopant": "Pb", "codopant": "Ce", "share": 25}, "added_cations_1e14_per_cm2": {"Ce": 1.81, "Pb": 5.44}, "method": "Learned potentials made this structure. NEP89 quenched the two films, and PET-MAD relaxed them, and then, with every mass set to 25 u, melted the middle of the stack at 5000 K, held it at 3200 K for 4.5 ps, cooled it to 1400 K in 9 ps and then to 100 K, and relaxed it. r²SCAN at 500 eV (PAW, Γ point, dipole correction) then relaxed it for up to 12 steps, towards 0.12 eV/Å. Atoms tagged 0 stayed where the potentials put them, and those tagged 2 moved as one body. The undoped stacks' and crystalline oxides' values were calculated beforehand in the DFT code, with the same PAW files. A threshold shift is the vacuum step of a blank, which is the same stack with a layer of HfO₂, less this stack's.", "check_against_measurements": "This method missed its check: for six elements, differences between mean shifts were 0.32 V off, where 0.25 was allowed and predicting no change gives 0.44. That supports a large change's direction, and not its size. The other quantities are unchecked. No measured shift was compared for Ce. No measured shift was compared for Pb.", "limits": "There is no silicon channel, gate metal or fixed charge, and the layer was put at the interface by hand. The potentials have no explicit long-range electrostatics. PET-MAD's energies favour large dipoles more than r²SCAN's do, so it probably exaggerates differences between layers. The slab's free faces can set its gap. The melt's height is fixed by an assumed volume for each oxide, which the added thickness mostly repeats.", "note": "This is one small glass. Its step scatters from glass to glass by 0.6 to 1.2 V, depending on the layer, so only the mean of many is a prediction. A state's shares are as the DFT code divides it among the atoms, and another division would give other shares.", "zero_of_the_shifts": "The blank only adds HfO₂ to HfO₂, which should shift nothing, yet its vacuum step lies 0.26 ± 0.05 V from that of the stack with no layer, for an unknown cause. So the zero of these shifts is unsure by about that much, and those from the blank were mostly more negative than the measured ones.", "threshold_shift_of_all_cells_V": {"mean": -0.707, "standard_error": 0.065, "cells": 122, "mean_from_the_stack_with_no_layer": -0.448}, "r2SCAN": {"vacuum_step_hafnia_less_silica_eV": -0.668, "slab_gap_eV": 1.448, "highest_filled_state_shares": {"O": 0.77, "Si": 0.01, "Hf": 0.02, "Pb": 0.2, "Ce": 0.01}, "lowest_empty_state_shares": {"O": 0.02, "Si": 0.0, "Hf": 0.0, "Pb": 0.0, "Ce": 0.97}, "threshold_shift_V": -0.755, "largest_force_left_eV_per_angstrom": 0.085, "dopants": {"Ce": {"effective_coordination_number": 4.58, "oxygen_bond_angstrom": 2.161, "share_of_its_oxygens_on_Si": 0.4, "share_of_its_oxygens_on_Hf": 0.6}, "Pb": {"effective_coordination_number": 3.36, "oxygen_bond_angstrom": 2.372, "share_of_its_oxygens_on_Si": 0.56, "share_of_its_oxygens_on_Hf": 0.67}}, "Si_O_Si_bridges": 41, "oxygens_on_one_Si": 15, "O_O_bonds": 0}, "structure_from_the_learned_potentials": {"cell_angstrom": [10.5, 10.5, 30.0], "elements": "O O Si O O O O O O Si Si O Si Si Si O O O Si O O O Si O O O Si Si O O Si O O O Si O Si O O Si O O O O O Si O Si O Si Si O O Si Si Si O O O O O Si O O O O Si Si O O O O Hf Hf O Hf O O Hf O Hf O O Hf Hf O Hf O Hf O O O O O O Hf O O O O O Hf O Hf O O Hf Hf O O Hf O O O O O O O O O Hf O O O O Hf O O Hf Hf Hf O O Hf O Hf Hf O O O O O Hf O O Pb Pb Pb Pb O O Ce Ce O O Pb O O Pb O O O", "tags": "100001000111110101000100000111101001000111011101100111001001000100101010111212121111222121222211111122111121212122212122121122121111222222221122111111111111111111", "positions_angstrom": [[5.312, 4.65, 10.297], [2.27, 1.735, 8.572], [4.449, 5.534, 6.374], [8.019, 7.15, 5.382], [8.524, 3.012, 6.606], [10.367, 4.911, 10.729], [5.318, 6.712, 5.634], [0.569, 9.319, 8.822], [6.514, 10.289, 7.872], [2.003, 2.56, 9.959], [4.535, 7.55, 17.014], [5.634, 8.627, 9.756], [2.334, 7.824, 12.038], [8.885, 0.335, 16.476], [6.81, 8.898, 8.69], [2.239, 4.166, 9.873], [5.598, 1.404, 6.009], [8.311, 9.025, 9.332], [6.651, 0.181, 6.274], [6.735, 7.722, 7.58], [9.37, 0.597, 8.025], [4.077, 1.428, 13.371], [8.494, 4.187, 7.719], [1.124, 5.967, 8.497], [9.398, 8.479, 7.073], [2.342, 7.92, 7.351], [1.857, 1.486, 6.984], [9.775, 3.445, 10.339], [5.606, 3.042, 15.868], [6.141, 7.24, 17.29], [8.864, 1.892, 14.03], [7.057, 4.287, 8.419], [8.952, 0.48, 14.831], [2.818, 5.676, 6.28], [5.484, 4.293, 8.764], [2.931, 7.525, 13.549], [4.62, 2.615, 6.507], [8.17, 0.663, 5.837], [8.886, 5.684, 7.303], [4.177, 9.346, 10.165], [4.947, 5.598, 14.984], [6.816, 4.341, 12.776], [1.88, 10.378, 6.752], [3.686, 8.086, 11.065], [0.466, 2.328, 10.498], [1.262, 5.471, 10.066], [4.791, 5.529, 7.97], [4.43, 6.944, 14.105], [4.596, 0.054, 11.1], [1.972, 9.331, 7.986], [1.638, 6.504, 7.031], [8.327, 3.123, 10.965], [7.321, 0.647, 16.863], [7.083, 2.918, 11.996], [9.27, 1.555, 6.702], [6.573, 7.714, 5.96], [4.134, 8.492, 18.308], [0.367, 1.914, 6.425], [4.869, 4.063, 5.775], [2.98, 2.01, 11.122], [4.868, 2.918, 8.108], [9.285, 6.987, 6.42], [3.149, 9.836, 8.978], [4.468, 8.056, 15.469], [9.59, 3.572, 8.747], [6.321, 9.27, 5.487], [4.391, 1.501, 11.81], [9.541, 9.507, 8.329], [1.422, 9.125, 12.066], [3.066, 2.214, 6.187], [1.724, 6.571, 11.149], [0.346, 6.641, 6.029], [4.817, 4.287, 20.449], [8.378, 4.233, 20.472], [8.483, 0.419, 19.141], [3.112, 0.659, 23.081], [3.063, 0.414, 20.876], [8.362, 9.751, 22.602], [4.77, 9.634, 20.433], [6.611, 7.346, 24.615], [10.17, 1.653, 19.233], [3.148, 1.527, 16.957], [10.137, 8.38, 20.855], [6.617, 4.394, 14.83], [10.112, 5.907, 23.092], [3.108, 4.533, 24.566], [8.365, 3.242, 24.188], [3.02, 5.619, 20.936], [4.863, 8.494, 24.186], [6.577, 0.334, 20.931], [1.363, 7.023, 22.8], [4.861, 1.778, 22.795], [4.862, 7.025, 22.797], [3.11, 9.783, 24.549], [3.126, 3.113, 20.641], [8.293, 9.522, 20.508], [7.545, 1.788, 13.057], [3.11, 8.362, 20.66], [8.554, 3.016, 18.671], [10.215, 0.407, 20.944], [10.11, 7.345, 24.615], [3.112, 5.906, 23.092], [4.262, 5.778, 12.626], [1.376, 4.204, 20.487], [4.89, 5.934, 19.278], [10.078, 5.643, 20.988], [6.611, 5.909, 23.089], [3.087, 1.719, 18.997], [10.116, 2.093, 24.609], [9.979, 1.415, 17.086], [8.362, 8.497, 24.187], [4.818, 0.494, 18.943], [8.367, 4.501, 22.609], [1.366, 1.777, 22.79], [1.358, 9.749, 22.602], [6.595, 3.17, 20.466], [6.614, 9.789, 24.558], [1.326, 2.889, 18.853], [4.867, 9.75, 22.603], [10.117, 4.535, 24.566], [1.369, 9.527, 20.52], [3.112, 2.089, 24.615], [6.772, 5.643, 20.955], [10.093, 3.107, 20.722], [4.858, 4.499, 22.61], [4.861, 3.242, 24.19], [8.482, 5.607, 18.929], [6.612, 4.536, 24.56], [2.957, 6.869, 19.232], [6.786, 6.814, 19.229], [10.103, 6.957, 19.448], [4.629, 3.19, 18.636], [8.361, 7.026, 22.798], [10.114, 0.658, 23.082], [6.612, 2.096, 24.611], [1.362, 8.493, 24.187], [6.612, 0.66, 23.084], [3.114, 7.343, 24.618], [10.111, 9.787, 24.557], [8.363, 1.777, 22.796], [8.439, 8.086, 19.016], [1.218, 8.16, 18.82], [1.365, 3.242, 24.188], [1.362, 4.498, 22.607], [1.35, 0.308, 18.899], [3.589, 3.967, 16.524], [9.56, 3.992, 16.756], [7.527, 7.811, 15.546], [1.454, 0.647, 13.182], [5.717, 2.327, 11.359], [10.236, 2.158, 13.27], [6.65, 1.688, 18.778], [5.664, 6.369, 11.487], [8.386, 3.104, 15.044], [5.85, 7.503, 13.38], [4.896, 0.843, 15.54], [1.249, 5.642, 19.022], [9.507, 9.353, 16.749], [1.277, 9.648, 16.939], [7.882, 5.605, 15.725], [3.387, 6.407, 17.228], [6.398, 8.384, 20.408]]}, "structure_after_r2SCAN": {"cell_angstrom": [10.5, 10.5, 30.0], "elements": "O O Si O O O O O O Si Si O Si Si Si O O O Si O O O Si O O O Si Si O O Si O O O Si O Si O O Si O O O O O Si O Si O Si Si O O Si Si Si O O O O O Si O O O O Si Si O O O O Hf Hf O Hf O O Hf O Hf O O Hf Hf O Hf O Hf O O O O O O Hf O O O O O Hf O Hf O O Hf Hf O O Hf O O O O O O O O O Hf O O O O Hf O O Hf Hf Hf O O Hf O Hf Hf O O O O O Hf O O Pb Pb Pb Pb O O Ce Ce O O Pb O O Pb O O O", "tags": "100001000111110101000100000111101001000111011101100111001001000100101010111212121111222121222211111122111121212122212122121122121111222222221122111111111111111111", "positions_angstrom": [[5.307, 4.576, 10.308], [2.27, 1.735, 8.572], [4.449, 5.534, 6.374], [8.019, 7.15, 5.382], [8.524, 3.012, 6.606], [10.329, 4.891, 10.726], [5.318, 6.712, 5.634], [0.569, 9.319, 8.822], [6.514, 10.289, 7.872], [1.992, 2.54, 9.972], [4.38, 7.097, 17.008], [5.627, 8.62, 9.739], [2.336, 7.758, 12.017], [8.699, -0.202, 16.369], [6.81, 8.898, 8.69], [2.21, 4.152, 9.877], [5.598, 1.404, 6.009], [8.311, 9.027, 9.326], [6.651, 0.181, 6.274], [6.735, 7.722, 7.58], [9.37, 0.597, 8.025], [3.985, 1.322, 13.376], [8.494, 4.187, 7.719], [1.124, 5.967, 8.497], [9.398, 8.479, 7.073], [2.342, 7.92, 7.351], [1.857, 1.486, 6.984], [9.759, 3.412, 10.337], [5.503, 2.638, 15.839], [5.975, 6.755, 17.281], [8.834, 1.503, 14.016], [7.057, 4.287, 8.419], [8.77, 0.042, 14.739], [2.818, 5.676, 6.28], [5.484, 4.293, 8.764], [2.896, 7.383, 13.514], [4.62, 2.615, 6.507], [8.17, 0.663, 5.837], [8.886, 5.684, 7.303], [4.157, 9.287, 10.166], [4.977, 5.352, 14.912], [6.808, 4.092, 12.859], [1.88, 10.378, 6.752], [3.672, 7.988, 11.018], [0.451, 2.313, 10.499], [1.227, 5.443, 10.058], [4.791, 5.529, 7.97], [4.358, 6.703, 14.081], [4.537, -0.052, 11.165], [1.972, 9.331, 7.986], [1.638, 6.504, 7.031], [8.311, 3.082, 10.954], [7.141, 0.092, 16.774], [7.101, 2.732, 11.992], [9.27, 1.555, 6.702], [6.573, 7.714, 5.96], [4.002, 7.971, 18.361], [0.367, 1.914, 6.425], [4.869, 4.063, 5.775], [3.008, 1.996, 11.077], [4.868, 2.918, 8.108], [9.285, 6.987, 6.42], [3.149, 9.836, 8.978], [4.321, 7.724, 15.508], [9.59, 3.572, 8.747], [6.321, 9.27, 5.487], [4.337, 1.422, 11.817], [9.541, 9.507, 8.329], [1.475, 9.099, 12.086], [3.066, 2.214, 6.187], [1.655, 6.556, 11.134], [0.346, 6.641, 6.029], [4.655, 3.706, 20.393], [8.22, 3.624, 20.42], [8.316, -0.186, 19.065], [2.941, 0.032, 23.019], [2.891, -0.199, 20.808], [8.19, 9.123, 22.54], [4.59, 9.018, 20.359], [6.439, 6.718, 24.554], [10.006, 1.052, 19.16], [3.08, 1.017, 16.878], [9.974, 7.763, 20.81], [6.527, 4.037, 14.883], [9.94, 5.279, 23.03], [2.936, 3.905, 24.504], [8.194, 2.614, 24.127], [2.864, 5.001, 20.866], [4.692, 7.866, 24.124], [6.416, -0.273, 20.856], [1.192, 6.395, 22.738], [4.689, 1.15, 22.734], [4.691, 6.397, 22.736], [2.938, 9.156, 24.487], [2.968, 2.498, 20.586], [8.121, 8.922, 20.446], [7.635, 1.503, 12.896], [2.916, 7.743, 20.63], [8.402, 2.42, 18.609], [10.046, -0.205, 20.863], [9.939, 6.717, 24.553], [2.941, 5.278, 23.03], [4.195, 5.602, 12.62], [1.21, 3.598, 20.429], [4.72, 5.336, 19.194], [9.907, 5.024, 20.924], [6.44, 5.282, 23.027], [2.934, 1.128, 18.965], [9.944, 1.465, 24.547], [9.855, 0.752, 17.037], [8.191, 7.869, 24.125], [4.662, -0.07, 18.908], [8.196, 3.874, 22.547], [1.195, 1.149, 22.728], [1.186, 9.121, 22.54], [6.434, 2.571, 20.41], [6.443, 9.161, 24.496], [1.172, 2.294, 18.795], [4.696, 9.122, 22.541], [9.945, 3.907, 24.505], [1.196, 8.925, 20.46], [2.94, 1.462, 24.554], [6.591, 5.033, 20.886], [9.93, 2.492, 20.659], [4.686, 3.871, 22.548], [4.69, 2.614, 24.129], [8.316, 5.003, 18.872], [6.441, 3.908, 24.498], [2.792, 6.281, 19.183], [6.622, 6.222, 19.178], [9.937, 6.365, 19.406], [4.474, 2.619, 18.589], [8.189, 6.398, 22.736], [9.942, 0.03, 23.02], [6.44, 1.468, 24.55], [1.191, 7.865, 24.125], [6.44, 0.032, 23.022], [2.943, 6.715, 24.556], [9.94, 9.159, 24.495], [8.192, 1.149, 22.734], [8.282, 7.492, 18.952], [1.034, 7.582, 18.744], [1.193, 2.614, 24.126], [1.191, 3.87, 22.545], [1.212, -0.279, 18.829], [3.454, 3.368, 16.531], [9.414, 3.625, 16.775], [7.436, 7.402, 15.607], [1.501, 0.298, 13.576], [5.702, 2.199, 11.382], [10.299, 1.742, 13.421], [6.495, 1.099, 18.748], [5.636, 6.26, 11.529], [8.291, 2.679, 15.038], [5.722, 7.386, 13.349], [4.846, 0.408, 15.425], [1.091, 5.054, 18.973], [9.243, 8.762, 16.582], [1.052, 9.09, 16.869], [7.833, 5.158, 15.851], [3.215, 5.969, 17.158], [6.237, 7.782, 20.353]]}, "run_times": ["melt and quench of 2 cells with the learned potential PET-MAD, 64 runs (162 atoms): 2,190 to 7,304 s each on 4 vCPUs (AMD EPYC, Intel Xeon).", "r²SCAN relaxation, 128 runs (162 atoms): 320 to 14,587 s each on 16 vCPUs (AMD EPYC, Intel Xeon).", "HSE06 single point, 3 runs (162 atoms): 591 to 923 s each on 16 vCPUs (AMD EPYC)."]}